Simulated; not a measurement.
{"compound": "Cr(thd)3", "formula": "C33H57CrO6", "g_per_mol": 601.8, "ligands_with_charges_guessed_from_their_bond_lengths": {"thd": "CC(C)(C)C(=O)C=C([O-])C(C)(C)C, bound by 2 O in the start"}, "crystal": "This packing is hypothetical. The start is the measured structure of Sc(thd)3 (at 173 K, Aaron J. Rossini and Robert W. Schurko, 2006, doi:10.1021/ja060477w; COD 4110801), with its Sc replaced by Cr. A real crystal of the compound, if there is one, may pack or join in another way, which would probably make it less volatile. Some of its sites were disordered, and only one of each was kept. As it's used here, it's in C2/c and is made of molecules, with 4 C33H57CrO6 in a primitive cell.", "method": "Plane-wave PAW DFT in VASP 6.6.1, at 520 eV, without spin–orbit coupling. rev-vdW-DF2 relaxed the crystal, with its cell and in its starting symmetry unless a mode at Γ proved clearly unstable, and the free molecule. r²SCAN-D4, r²SCAN+rVV10 and, in all but the dearest crystals, PBE0-D4 are single points on those structures. The compound is taken to stay this crystal and to evaporate whole: melting, other crystal forms, the loss of a ligand and decomposition weren't calculated, so a value doesn't show that it can be sublimed. Each molecule is in a cube that keeps it over 9 Å from its images, with a dipole correction. The crystal's k-mesh is 2×2×1 for its energies, in a primitive cell of 13.2×13.2×22.5 Å, and repeats over at least 10.5 Å for its relaxation. This crystal has no PBE0-D4, as it would probably have taken over 10 hours on the one machine of 32 CPUs that a run has. No larger or smaller molecule was tried in the vapour. Its vibrations weren't calculated, so it has no vapour pressure, and the crystal's stability is untested.", "known_errors": ["In a check against measurements, rev-vdW-DF2 met our marks for enthalpies and temperatures, but missed our mark for changes between like compounds. They're mostly halides, carbonyls, cyclopentadienyls and β-diketonates, with no amide or alkoxide. Some vibrations, single points and gases' shapes were redone after its first scores.", "On 69 measured crystals the enthalpy's mean error was 13% in rev-vdW-DF2, 13% in r²SCAN-D4, 19% in r²SCAN+rVV10 and 11% in PBE0-D4, with biases of +8%, +3%, +17% and +3%. Part of that is the measurements', as two of one compound differ by 13% on average, in the 39 that have several. In rev-vdW-DF2 the change between 92 like pairs was off by 14 kJ/mol (81% of its mean size), with the right sign in 40 of the 53 changes of 10 kJ/mol or more.", "On 29, the kelvins at which a measured pressure is reached were off by 8%, 12%, 8% and 12%, in that order of methods, and the pressures by a mean 1.0, 1.6, 1.0 and 1.7 powers of ten. For the 16 metal-organics, hypothetical packings included, log10 of the calculated pressure over the measured one averaged +1.2, +1.9, +0.1 and +2.4, and 9 M(acac)3's entropies of sublimation were 12 to 20% too high, which r²SCAN+rVV10's high enthalpies offset.", "Hypothetical packings were off by 24% in 25 enthalpies and 15% in 6 temperatures, in rev-vdW-DF2. The worst temperature, ZrBr4's, was off by -44%.", "A second DFT program, our DFT code, repeated 44 early crystals' static energies on the same structures. It differed by a mean 1.5% in r²SCAN+rVV10, but was always lower in rev-vdW-DF2: by 4 to 7% for compounds with carbon, and by up to 18% for halides.", "In small crystals, 680 eV (six tested) or finer grids (five) moved the static energies by 0.6% at most. Another 3 Å on the least vacuum and the mesh's least repeat (eleven) moved them by up to 0.3%, or 2% in SbI3. A larger cell for the vibrations moved six crystals' entropies by up to 1.6%, and their lowest optical modes by up to 7%, but in 39 whose first cell had forces of over 0.04 eV/Å it moved the entropy by up to 6%, and in 17 of those a low mode by 10 to 58%. ", "For a random 30 early molecules of over 35 atoms, a longer search of the gas's shapes, from another seed, gained at most 0.6 kJ/mol (0.3% of the static energy). "], "spin": {"net_unpaired_electrons": "3", "about": "The lowest that was found in r²SCAN, for the molecule relaxed in each of its lower spins. It's held in both phases, with the crystal's molecules parallel.", "others_in_kJ_per_mol_above_it": {"1": 107}}, "sublimation": [{"change": "Cr(thd)3, crystal → Cr(thd)3, gas", "static_energy_kJ_per_mol": {"rev-vdW-DF2": 150.3, "r²SCAN-D4": 130.7, "r²SCAN+rVV10": 155.6, "range": "24.9 kJ/mol, 17% of their mean size"}, "enthalpy_at_298_K_kJ_per_mol_guessed_as_2RT_less": {"rev-vdW-DF2": 145.4, "r²SCAN-D4": 125.8, "r²SCAN+rVV10": 150.6, "range": "24.8 kJ/mol, 18% of their mean size"}}], "parts_of_the_first_static_energy_kJ_per_mol": {"parting_the_rigid_molecules_in_rev-vdW-DF2": 163.7, "their_relaxing_in_the_gas_in_rev-vdW-DF2": -13.4, "the_D4_term_of_r²SCAN-D4": 107.3}, "in_rev-vdW-DF2": {"mean_bonds_Å": {"relaxed_crystal": {"Cr–O": 1.955}, "gas": {"Cr–O": 1.946}}, "crystal": {"density_g_per_cm3": 1.118, "short_contacts_between_molecules_Å": {"C···H": 2.71, "H···H": 2.22, "C···C": 3.41, "Cr···C": 4.39}, "space_group": "C2/c", "hall_symbol": "-C 2yc", "cell_Å_and_degrees": [20.043, 17.214, 22.698, 90.0, 114.01, 90.0], "fractional_sites": "Cr 0.5000 0.5429 0.2500; Cr 0.5000 0.0423 0.2500; O 0.4447 0.6191 0.2767; O 0.5755 0.5411 0.3382; O 0.9460 0.9630 0.2730; O 0.4303 0.0406 0.2899; O 0.5588 0.1180 0.3151; O 0.4426 0.9624 0.1902; C 0.5039 0.5952 0.3895; C 0.0000 0.8502 0.2500; C 0.4471 0.6246 0.3341; C 0.5662 0.5582 0.3896; C 0.9493 0.8887 0.2679; C 0.3386 0.7127 0.2805; C 0.8321 0.0931 0.3416; C 0.4005 0.7118 0.4008; C 0.7021 0.5505 0.4504; C 0.6200 0.4427 0.4547; C 0.6248 0.5680 0.5129; C 0.8985 0.8679 0.3504; C 0.8973 0.7560 0.2795; C 0.8164 0.8716 0.2320; C 0.3805 0.6621 0.3397; C 0.6281 0.5316 0.4525; C 0.8913 0.8445 0.2825; C 0.5098 0.0901 0.3922; C 0.5000 0.8494 0.2500; C 0.4445 0.0555 0.3494; C 0.5632 0.1202 0.3733; C 0.4475 0.8880 0.1967; C 0.8109 0.5625 0.3219; C 0.8967 0.5585 0.4382; C 0.3822 0.9407 0.3682; C 0.1138 0.7504 0.4165; C 0.6506 0.1364 0.4916; C 0.6956 0.1472 0.4040; C 0.3145 0.8639 0.1416; C 0.4003 0.7558 0.1439; C 0.3911 0.8739 0.0773; C 0.8842 0.5304 0.3706; C 0.6306 0.1627 0.4218; C 0.3891 0.8439 0.1405; H 0.5008 0.6051 0.4356; H 0.0000 0.7871 0.2500; H 0.3720 0.7627 0.2784; H 0.2888 0.7351 0.2839; H 0.3229 0.6796 0.2355; H 0.7791 0.1147 0.3387; H 0.8585 0.0597 0.3866; H 0.8220 0.0537 0.3006; H 0.4394 0.7583 0.4030; H 0.4242 0.6773 0.4454; H 0.3506 0.7396 0.4002; H 0.7467 0.5279 0.4941; H 0.7098 0.6138 0.4485; H 0.7059 0.5243 0.4077; H 0.6640 0.4188 0.4983; H 0.6228 0.4156 0.4118; H 0.0670 0.9271 0.4558; H 0.6725 0.5491 0.5559; H 0.5757 0.5499 0.5197; H 0.6257 0.6320 0.5112; H 0.8543 0.8408 0.3603; H 0.9512 0.8479 0.3875; H 0.8953 0.9313 0.3545; H 0.8529 0.7290 0.2892; H 0.9493 0.7341 0.3160; H 0.8924 0.7352 0.2321; H 0.7722 0.8466 0.2430; H 0.8083 0.8528 0.1830; H 0.8121 0.9353 0.2320; H 0.0177 0.5974 0.4422; H 0.5000 0.7863 0.2500; H 0.8013 0.5448 0.2726; H 0.8100 0.6264 0.3236; H 0.7658 0.5405 0.3333; H 0.9016 0.6223 0.4420; H 0.9459 0.5328 0.4761; H 0.8497 0.5416 0.4488; H 0.3373 0.9191 0.3800; H 0.4339 0.9159 0.4033; H 0.3736 0.9199 0.3198; H 0.0684 0.7637 0.4305; H 0.0989 0.7718 0.3670; H 0.1624 0.7825 0.4490; H 0.6583 0.0731 0.4967; H 0.1089 0.6530 0.5092; H 0.7022 0.1644 0.5236; H 0.7082 0.0846 0.4064; H 0.7444 0.1781 0.4379; H 0.6839 0.1670 0.3548; H 0.3054 0.9271 0.1383; H 0.2704 0.8357 0.1005; H 0.3114 0.8431 0.1864; H 0.4527 0.7402 0.1422; H 0.3567 0.7288 0.1017; H 0.3986 0.7294 0.1874; H 0.3839 0.9373 0.0731; H 0.3473 0.8461 0.0358; H 0.4437 0.8597 0.0752"}, "gas": {"Cr(thd)3": {"search": "The learned potential OrbMol-v2 relaxed 32 shaken starts, with any groups turned, and no other isomer tried. DFT relaxed the shape that it has in the crystal's start, and the potential's lowest. They ended within 0.3 kJ/mol.", "ligand_atoms_at_bonding_distance": "Cr has 6 O", "dipole_D_in_r²SCAN": 0.67, "structure_Å": "Cr -0.103 0.139 0.042; O -1.291 1.293 -0.976; O -1.568 -1.094 0.395; O -0.472 1.093 1.695; O 1.402 1.318 -0.327; O 0.272 -0.838 -1.601; O 1.102 -1.021 1.041; C -3.184 -0.147 -1.072; C 1.485 2.447 1.765; C 1.804 -2.442 -0.735; C -2.463 1.008 -1.422; C -2.723 -1.121 -0.170; C 0.297 1.925 2.305; C 1.965 2.147 0.479; C 1.055 -1.844 -1.764; C 1.793 -2.012 0.603; C -3.017 3.419 -1.679; C -2.065 2.101 -3.603; C -4.441 1.741 -2.882; C -3.732 -2.301 1.767; C -2.799 -3.598 -0.181; C -4.962 -2.349 -0.420; C -1.626 2.866 3.571; C 0.691 3.336 4.411; C -0.229 1.005 4.538; C 2.840 3.509 -1.403; C 4.230 1.661 -0.403; C 3.888 3.803 0.858; C -0.327 -2.767 -3.605; C 2.052 -3.541 -3.412; C 1.563 -1.177 -4.099; C 1.657 -3.182 2.786; C 3.588 -1.647 2.276; C 3.441 -3.895 1.173; C -3.023 2.054 -2.395; C -3.576 -2.331 0.233; C -0.197 2.305 3.707; C 3.233 2.796 -0.093; C 1.106 -2.353 -3.212; C 2.629 -2.703 1.689; H -4.172 -0.277 -1.498; H 2.047 3.154 2.365; H 2.430 -3.289 -0.991; H -3.695 3.410 -0.810; H -3.355 4.207 -2.371; H -2.006 3.666 -1.325; H -2.398 2.872 -4.316; H -2.047 1.131 -4.128; H -1.042 2.334 -3.277; H -5.161 1.700 -2.049; H -4.485 0.787 -3.430; H -4.773 2.535 -3.570; H -4.294 -3.187 2.103; H -4.283 -1.402 2.088; H -2.748 -2.296 2.256; H -3.346 -4.497 0.145; H -1.799 -3.605 0.276; H -2.680 -3.645 -1.276; H -5.511 -3.242 -0.082; H -4.896 -2.395 -1.518; H -5.557 -1.466 -0.141; H -1.628 3.796 2.980; H -2.036 3.091 4.569; H -2.282 2.138 3.073; H 0.741 4.283 3.851; H 0.272 3.558 5.405; H 1.716 2.962 4.560; H -0.621 1.215 5.547; H 0.783 0.580 4.643; H -0.870 0.253 4.056; H 3.736 3.942 -1.876; H 2.125 4.324 -1.208; H 2.375 2.801 -2.104; H 5.135 2.075 -0.874; H 3.779 0.924 -1.083; H 4.530 1.140 0.521; H 4.785 4.225 0.378; H 4.206 3.329 1.800; H 3.213 4.639 1.097; H -0.350 -3.078 -4.662; H -0.673 -3.614 -2.991; H -1.025 -1.930 -3.465; H 2.036 -3.844 -4.471; H 1.748 -4.413 -2.811; H 3.091 -3.284 -3.155; H 1.564 -1.485 -5.157; H 2.584 -0.858 -3.832; H 0.890 -0.316 -3.979; H 2.222 -3.641 3.613; H 0.956 -3.934 2.389; H 1.071 -2.339 3.179; H 4.163 -2.084 3.108; H 3.026 -0.778 2.649; H 4.301 -1.297 1.512; H 4.008 -4.338 2.007; H 4.166 -3.593 0.400; H 2.793 -4.682 0.756"}}}, "run_times": ["r²SCAN single point on a molecule, to choose its spin, in VASP, 5 runs (97 atoms): 234 to 860 s each on 32 vCPUs (AMD EPYC).", "rev-vdW-DF2 relaxation of a molecule in VASP, 3 runs (97 atoms): 2,411 to 15,183 s each on 32 vCPUs (AMD EPYC, Intel Xeon).", "rev-vdW-DF2 relaxation of a crystal and its cell in VASP, 3 runs (388 atoms): 11,062 to 11,187 s each on 32 vCPUs (AMD EPYC, Intel Xeon).", "single points on a crystal, up to r²SCAN+rVV10, in VASP (388 atoms): 23,099 s on 32 vCPUs (AMD EPYC).", "rev-vdW-DF2 single point on a molecule in its crystal's shape, in VASP, 2 runs (97 atoms): 3,140 to 4,061 s each on 32 vCPUs (AMD EPYC).", "a search of a molecule's shapes, with the learned potential OrbMol-v2 (97 atoms): 518 s on 8 vCPUs (AMD EPYC).", "single points on a molecule, up to r²SCAN+rVV10, in VASP (97 atoms): 5,457 s on 32 vCPUs (AMD EPYC).", "single points on a molecule, up to PBE0, in VASP (97 atoms): 5,954 s on 32 vCPUs (Intel Xeon)."]}